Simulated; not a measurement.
{"formula": "AgSn", "space_group": "P2_1/m", "property": "optical response and colour of a metal", "method": {"name": "r²SCAN", "program": "dft", "known_error": "In our tests on 21 metals, its reflectance near 633 nm missed the measured one by 4 percentage points in the median, but by 19 to 28 in copper, TiN and AuAl₂, and in an earlier test by 38 in VN."}, "notes": ["The spectrum is that of independent particles, without local fields or spin–orbit coupling. The free electrons' damping isn't calculated, but taken as 0.1 eV. The transitions between bands are smeared by 0.1 eV, and their lifetimes, which would smooth peaks and dips, are left out.", "A reflectance is a flat surface's at normal incidence, and the colour is that of its mirror reflection in daylight. They and ε are means over polarisations. The film is free-standing and has that mean ε, and the sunlight is AM1.5G. The sphere is far smaller than the wavelength, and a value for a range is a mean over photon energy.", "r²SCAN puts the filled d bands of Ag too high, so any transitions from them begin too low, in a true metal by some tenths of an eV.", "The lowest plasmon is taken as the first energy at which ε₁ rises through zero with an ε₂ under 2, or under 5 if that zero is sharp. The strongest peak of energy loss can lie far higher. Over 8 eV ε₁ often grazes zero, so the plasmon can be many eV wide, and another zero could have counted. Its energy hasn't been tested against measurement.", "The remaining notes are on the crystal's structure and ground state.", "r²SCAN puts grey tin, the reference for Sn, about 0.1 eV per atom too far below white tin, the metal (against the real difference in Mehl et al., arXiv:2010.07168). So a metal's formation energy can be about 0.1 eV too high for each Sn atom, as our fit to measured intermetallics also finds, with a wide scatter. That changes its energy above the hull only where elemental Sn is a competing phase."], "caution": "The crystal's structure or ground state is in some doubt; see the notes after the results.", "values": {"unscreened_plasma_energy_of_free_electrons_eV": 7.79, "least_unscreened_plasma_energy_over_polarisations_eV": 7.03, "polarisation_of_plasmon_and_onset": "in the direction in which the crystal conducts best", "lowest_plasmon_eV": 11.05, "interband_onset_eV": null, "reflectance_percent": {"450 nm": 70, "550 nm": 71, "633 nm": 72, "650 nm": 72}, "permittivity_at_633_nm": {"ε1": -18, "ε2": 20}, "interband_ε2": {"0.5 eV": 69, "0.75 eV": 53, "1 eV": 37, "1.25 eV": 31, "1.5 eV": 24, "2 eV": 19, "3 eV": 10, "5 eV": 3.5}, "plasmonic_quality_−ε1/ε2_at_633_nm": 0.87, "colour_CIELAB": {"L*": 88, "a*": 0, "b*": 1, "C*": 1}, "sunlight_absorbed_by_an_opaque_piece_percent": 23, "daylight_through_a_10_nm_film_percent": 20, "width_of_hyperbolic_range_eV": 0.0, "absorption_of_a_small_sphere_in_water_um2_per_um3": {"400 to 700 nm": 12, "700 to 1350 nm": 2.9}, "mean_interband_ε2_from_800_to_2500_nm": 41}, "structure": {"cell": {"a": 4.752, "b": 3.288, "c": 5.979, "beta": 109.86}, "sites": [["Ag", "2e", 0.1951, 0.25, 0.1887], ["Sn", "2e", 0.2655, 0.25, 0.7069]], "relaxed_in": "r²SCAN", "starting_structure": "a calculated one from the Alexandria database"}, "ground_state": {"method": "r²SCAN", "program": "dft", "energy_above_hull_meV_per_atom": 115, "magnetic_order": "none"}, "notes_on_the_results": {"notes": ["The free electrons' plasma energy is 7.79 eV (9.0 along b, 7.2 at 16° from c and 7.0 at 36° from a). The plasmon is given for light polarised in the direction in which the crystal conducts best. With the transitions between bands, the lowest plasmon lies at 11.05 eV, where that polarisation's ε₁ rises through zero and ε₂, with the free electrons' part, is 0.86.", "For light polarised in the direction in which the crystal conducts best, the ε₂ of the transitions between bands is already over 1 at 0.3 eV, the lowest energy that is looked at, so no onset is given. A clear window, in which it stays under 1 just above the plasmon, is looked for only where the plasmon lies under 5 eV.", "At 633 nm, by axis, ε is −30 + 16i along b, −15 + 29i at 41° from c and −7.3 + 15i at 21° from a. Depending on the polarisation, the reflectance runs from 61 to 85%, a contrast of 24 points.", "The absorption of a small sphere of it in water has no strong, clear peak between 0.5 and 5 eV, but rises to 166 μm² per μm³ by 5 eV. The sphere's plasmon needs ε₁ near −3.5 and a small ε₂.", "The remaining notes are on the crystal's structure and ground state.", "Another structure of this formula, one built by analogy with a form of AuSn, in space group P6_3/mmc, lies 16 meV per atom below the crystal."]}, "run_times": {"this_property": ["r²SCAN single point with independent-particle optics (4 atoms, 630 k-points, 315-point k-mesh for the optics, 62 bands, k·p interpolation between the k-points): 72 s on 4 vCPUs (Intel Xeon)."]}}